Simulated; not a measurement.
{"film": "amorphous Ga–Zn oxide (Ga:Zn = 1:1)", "defect": "an oxygen vacancy", "method": "Plane-wave PAW DFT in VASP 6.6.1, with the potentials In_d, Ga_d_GW, Zn, O and H, at 450 eV, in a periodic amorphous cell of about 72 metal atoms, made self-consistent at the one k-point (¼, ¼, ¼). Each run begins with a rough one in PBEsol, which in a charged cell gives a BRMIX warning, as it starts from neutral atoms. Every run is a single point at a structure that r²SCAN relaxed in our DFT code, in a cell that a learned potential had quenched. A defect's structure is a minimum from a search about one site. It needn't be the lowest there, nor its charge the stable one. The cell has one defect for about 100 O, and a uniform background cancels any charge. Its O are matched to the perfect film's by the least movement, which also names any vacant site, and a distance from the defect is from the nearest of that site and its H. r²SCAN and LAK are meta-GGAs, and HSE06 is a screened hybrid. A shift is a core electron's binding energy, as XPS sees it, less its element's mean in the perfect cell. An initial-state shift has no hole, and is that of the depth of r²SCAN's 1s level, for the metals too. A shift with the hole comes from the cost in total energy of taking an electron from one atom's O 1s, In 3d, Ga 2p or Zn 2p shell and out of the cell, while the valence electrons relax, without spin, and the atoms and the other core electrons are held. That cost less the 1s level's depth is set against its mean over eight O, or two atoms of that metal, drawn at random from the perfect cell, and the difference is added to the initial-state shift. A defect's cell is aligned with the perfect one on the levels of the half of the atoms that lie furthest from the defect. The atoms described are any hydroxyl's O, the nearest metal to any H on metal and, where electrons are trapped, the nearby metal or pair of metals whose spheres gain most s electrons in r²SCAN. Beside an H, those must also match the metals that hold the electrons in our DFT code. If that leaves no O or no metal, the most changed one is added, which is that within 4 Å whose 1s level the defect moves most, up or down. In, Ga and Zn count as bonded to O within 2.65, 2.35 and 2.5 Å, and to H within 2.45, 2.2 and 2.25, and H to O within 1.3.", "film's_making": "The film is modelled by 8 cubic, periodic and stoichiometric cells of 162 atoms, with no surface and no hydrogen of their own. A learned potential cooled each from a melt, at 10 K/ps from 1,900 to 700 K, at no pressure. r²SCAN relaxed the cells to zero pressure, though a cube keeps a shear stress of about 1 GPa, and aged them: it put a vacancy (neutral, and +2) or a proton at each O, or a hydride beside each metal atom, relaxed, undid that and relaxed again, and kept any form that was over 0.04 eV lower with no O–O or metal–metal bond. A wider search can still find lower ones. A sputtered or ALD film isn't made so, and its structure may differ.", "known_errors": "An initial-state shift can have the wrong sign beside a defect: in our first 450 or so defects, r²SCAN's hole added 0.4 to 1.0 eV at a hydroxyl, and took 0.3 to 1.0 eV from a metal with trapped electrons, 0.2 ± 0.1 from a hydride's metal and 0.1 ± 0.2 from an O beside a vacancy. Beside a charged defect that was alone, with no free carriers, the shifts would be roughly 0.2 eV higher for each positive charge and lower for each negative one, which can be 100% of them, and that isn't added. The few drawn atoms leave the zero of the shifts with a hole unsure by about 0.04 eV, or 8% of a shift of 0.5 eV. In five defects' cells, a cutoff of 600 eV or four k-points moved r²SCAN's shifts by at most 0.01 eV, or 2% of their mean size. Between gases, such shifts were within about 5% of those of PySCF with all electrons, though each metal had only two or three gases. No larger cell was tried, and no second code has repeated a film.", "lab_check": "Against hydroxyls' measured O 1s shifts in eight crystalline hydroxides and oxyhydroxides, r²SCAN's were 14% (0.16 eV) off on average, mostly too small, which passes our bar of 25%. LAK's and HSE06's were 12% off. In amorphous InGaZnO₄, ZnGa₂O₄ and ZnAl₂O₄, seven separations of O 1s from a metal's line, less the same in that metal's own oxide, were 92% (0.23 eV) off in r²SCAN, which misses that bar, though the sources themselves scatter by 0.1 to 0.3 eV. The shifts of metal–metal bonds in GaSe and InSe had the right sign and were 33% too small, but are too few for a test. No shift at a vacancy or a hydride was checked.", "series": "XPS shifts: oxygen vacancies in amorphous Ga–Zn oxide (Ga:Zn = 1:1)", "cell": {"name": "cell 4, site 82", "atoms_with_no_defect": "Ga36 Zn36 O90", "side_Å": 12.64, "film's_density_g/cm³": 5.17}, "charge": "0", "metals_about_the_vacant_site_in_the_perfect_film": "Ga2Zn", "atoms_within_4_Å_of_the_defect_or_described_below,_by_their_numbers_in_this_cell,_xyz_in_Å": "the vacant site: 0.00 0.00 0.00; Zn 43: -1.03 -0.36 -0.85; Ga 20: 0.10 -1.32 1.04; O 155: 1.44 -1.35 -1.74; O 136: 0.43 -0.43 2.62; O 148: -0.27 2.29 1.60; O 118: -0.56 0.38 -2.73; O 99: 0.02 2.67 -1.27; Ga 32: 0.91 2.82 0.32; O 91: -2.69 0.98 -0.90; Ga 12: 1.25 0.08 -2.82; O 111: -1.90 -1.96 -1.57; O 96: 1.72 -2.49 0.96; O 159: 2.54 2.04 0.30; Ga 16: 0.37 1.31 3.11; Zn 58: -0.04 -2.60 -2.19; Ga 35: -1.79 2.55 -1.46; O 121: -1.03 -2.67 1.92; Zn 59: -3.65 0.83 0.75; Zn 50: 3.24 -1.71 -1.35; O 151: 2.42 1.54 -2.74", "atoms": [{"line": "O 1s of atom 148", "is": "the most changed O within 4 Å", "neighbours_(and_how_many_O_each_metal_has)": "Ga at 1.82 Å (4 O), Zn at 1.89 Å (3 O), Ga at 1.91 Å (4 O)", "from_the_defect_Å": 2.81, "in_the_perfect_film": "Ga at 1.83 Å (4 O), Ga at 1.86 Å (4 O), Zn at 1.94 Å (4 O)", "moved_from_there_Å": 0.17, "initial-state_shift_in_r²SCAN_eV": 0.39, "of_which_the_change_from_the_perfect_film_eV": 0.56, "shift_with_the_hole_eV": {"r²SCAN": 0.48, "LAK": 0.49, "HSE06": 0.51}}, {"line": "Ga 2p of atom 20", "is": "a metal with a share of the trapped electrons", "neighbours": "O at 1.85, 1.97 and 2.00 Å; nearest metal Zn at 2.40 Å", "from_the_defect_Å": 1.68, "in_the_perfect_film": "O at 1.82, 1.83, 1.87 and 1.88 Å; nearest metal Zn at 3.10 Å", "moved_from_there_Å": 0.28, "s_electrons_gained_in_r²SCAN": 0.14, "initial-state_shift_in_r²SCAN_eV": -0.35, "of_which_the_change_from_the_perfect_film_eV": -0.33, "shift_with_the_hole_eV": {"r²SCAN": -0.74, "LAK": -0.77, "HSE06": -0.84}}, {"line": "Zn 2p of atom 43", "is": "a metal with a share of the trapped electrons", "neighbours": "O at 1.95, 2.08 and 2.13 Å; nearest metal Ga at 2.40 Å", "from_the_defect_Å": 1.39, "in_the_perfect_film": "O at 1.86, 1.93, 1.97 and 2.00 Å; nearest metal Zn at 2.93 Å", "moved_from_there_Å": 0.59, "s_electrons_gained_in_r²SCAN": 0.07, "initial-state_shift_in_r²SCAN_eV": 0.4, "of_which_the_change_from_the_perfect_film_eV": 0.56, "shift_with_the_hole_eV": {"r²SCAN": -0.22, "LAK": -0.27, "HSE06": -0.33}}], "other_atoms_within_4_Å": {"columns": "the atom (and its neighbours), its distance from the defect in Å, its initial-state shift in r²SCAN, and the change in that from the perfect film, in eV", "rows": ["O 155 (GaZn2) 2.64 -0.49 -0.01", "O 136 (Ga2Zn) 2.70 -0.44 -0.12", "O 118 (GaZn2, was GaZn3) 2.81 -0.44 -0.32", "O 99 (Ga2Zn) 2.96 0.18 -0.14", "Ga 32 (4 O) 2.98 0.09 0.29", "O 91 (Ga2Zn2) 3.00 1.01 -0.12", "Ga 12 (4 O) 3.09 -0.29 -0.12", "O 111 (GaZn2) 3.15 -0.76 -0.11", "O 96 (Ga3) 3.17 -0.03 -0.33", "O 159 (GaZn2) 3.27 0.03 0.04", "Ga 16 (4 O) 3.39 -0.33 0.08", "Zn 58 (4 O) 3.40 -0.36 0.26", "Ga 35 (4 O) 3.44 0.37 0.15", "O 121 (Ga2Zn) 3.45 -0.07 -0.31", "Zn 59 (4 O) 3.82 1.16 0.10", "Zn 50 (4 O) 3.90 -0.03 -0.06", "O 151 (GaZn3) 3.96 0.25 -0.07"]}, "initial-state_shifts_in_r²SCAN_of_the_cell's_89_O": {"mean_change_from_the_perfect_film_of_the_11_within_4_Å_eV": -0.08, "greatest_eV": {"here": 1.01, "at_the_same_sites_in_the_perfect_film": 1.13}, "number_over_+0.8_eV": {"here": 3, "at_the_same_sites_in_the_perfect_film": 2}}, "mean_seconds_for_one_hole_on_16_vCPUs,_with_the_last_two_starting_from_r²SCAN's_orbitals": {"the start in PBEsol": 256, "r²SCAN": 372, "LAK": 374, "HSE06": 2845}, "run_times": ["r²SCAN ground state, with core levels and field gradients, in VASP, 2 runs (161 to 162 atoms): 352 to 626 s each on 16 vCPUs (AMD EPYC).", "single points with a core hole in r²SCAN, then LAK, then HSE06, in VASP, 3 runs (161 atoms): 2,540 to 4,763 s each on 16 vCPUs (AMD EPYC, Intel Xeon).", "LAK ground state, with core levels and field gradients, in VASP (161 atoms): 701 s on 16 vCPUs (AMD EPYC).", "HSE06 ground state, with core levels and field gradients, in VASP (161 atoms): 2,805 s on 16 vCPUs (Intel Xeon)."]}